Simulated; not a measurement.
{"formula": "LiCoPO4", "space_group": "Pnma", "property": "effective masses", "method": {"name": "r²SCAN+U without spin–orbit coupling or phonons, as the bare bands' conductivity masses, averaged over each edge's carriers at 300 K", "program": "The DFT code and BoltzTraP2 26.3.1"}, "notes": ["A carrier's mass is the harmonic mean over directions.", "The distance to the next band is the least at one k-point, among the states within 0.1 eV of the edge.", "The moments are held in their order, which a real crystal may have lost at 300 K. Another order, even of nearly the same energy, can halve or double a heavy mass.", "Values are capped at 50 mₑ. A heavier mass is only rough, and the interpolation's noise can make it far too light.", "These masses can depend strongly on the U, and with the same U two codes differed by a quarter in one of our tests. Real carriers in such a crystal may hop as small polarons, which are left out.", "The remaining notes are on the crystal's structure and ground state.", "In our tests on oxides, the gap in r²SCAN with a U missed measured ones by 0.5 eV on average, and was about as often too wide as too narrow.", "r²SCAN+U can choose the wrong magnetic order, or give one to a crystal that really has none."], "caution": "Some of these results are doubtful; see the notes after them.", "values": {"electron_mass_mₑ": 20, "electron_masses_by_direction_mₑ": {"along b": 10, "along a": 21, "along c": "over 50"}, "electron_density_of_states_mass_mₑ": 15, "effective_density_of_conduction_states_at_300_K_per_cm3": 1.5e+21, "conduction_bottom_at": "Γ", "distance_to_the_next_conduction_band_of_its_spin_eV": 0.0, "hole_mass_mₑ": 3.8, "hole_masses_by_direction_mₑ": {"along b": 2.1, "along c": 4.1, "along a": 14}, "hole_density_of_states_mass_mₑ": 4.5, "effective_density_of_valence_states_at_300_K_per_cm3": 2.4e+20, "valence_top_at": "Γ", "distance_to_the_next_valence_band_of_its_spin_eV": 0.0}, "structure": {"cell": {"a": 10.178, "b": 5.926, "c": 4.704}, "sites": [["Li", "4a", 0, 0, 0], ["Co", "4c", 0.2189, 0.25, 0.4796], ["P", "4c", 0.4049, 0.25, 0.916], ["O", "4c", 0.0454, 0.25, 0.7073], ["O", "4c", 0.402, 0.25, 0.2393], ["O", "8d", 0.1662, 0.5441, 0.2781]], "relaxed_in": "r²SCAN+U (U = 2.3 eV on Co)", "starting_structure": "a measured one from the Crystallography Open Database"}, "ground_state": {"method": "r²SCAN+U", "program": "dft", "energy_above_hull_meV_per_atom": 0, "magnetic_order": "antiferromagnetic"}, "notes_on_the_results": {"notes": ["Electrons, whose edge lies at Γ: 10.5 mₑ along b, 20.6 along a and 170 along c, with a harmonic mean of 20.1. Their density-of-states mass, with all bands and valleys, is 15.2 mₑ. At the edge's own wavevector, the next band of its spin lies 0.07 eV higher. Among the states within 0.1 eV of the edge, that vertical distance falls to zero."], "on_the_method": {"known_error": "We have no test on magnets or on bands as narrow as its electrons' and holes', whose masses depend strongly on the functional and the U, and whose real carriers often hop as small polarons."}}, "run_times": {"this_property": ["r²SCAN+U single point with band energies, 4 runs (28 atoms, 144 k-points, spin-polarised): from 33 s (bands at 42 k-points) to 2.9 min (bands at 320 k-points) on 16 vCPUs (AMD EPYC), summing to 6.3 min.", "BoltzTraP2, band interpolation and Boltzmann transport (28 atoms, 8 bands, 144 irreducible k-points): 3 s on 4 vCPUs (AMD EPYC).", "Together these used 1.7 vCPU-hours."]}}